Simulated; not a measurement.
{"formula": "HgCdTe2", "space_group": "P3m1", "property": "point defect", "of": {"defect": "Te on Hg's site"}, "method": {"name": "r²SCAN+rVV10 supercell at one k-point, searched from several starting structures in PBEsol, corrected for its size, and set against HSE06's band edges", "program": "VASP 6.6.1, with our DFT code for the band edges and the permittivity, and pydefect 0.10.1 for the correction", "known_error": "This sort of defect wasn't checked systematically, but donors' levels deeper than 0.1 eV were 0.4 eV from measured ones on average, and anion vacancies' 0.6 eV; formation energies were 0.5 eV off for Schottky and Frenkel pairs, nearly all in halides, and a like calculation of neutral oxygen vacancies was 0.8 eV off."}, "notes": ["The remaining notes are on the crystal's structure and ground state.", "With spin–orbit coupling a gap in r²SCAN+rVV10 is usually too narrow, so it needn't be nearer the real one than the gap without."], "caution": "Some of these results are doubtful; see the notes after them.", "values": {"host_band_gap_eV": 0.61, "stable_charges": [2, 1, 0], "further_charges_may_be_stable": true, "transition_levels": [{"charges": "+2/+1", "above_valence_band_eV": 0.03, "below_conduction_band_eV": 0.58}, {"charges": "+1/0", "above_valence_band_eV": 0.23, "below_conduction_band_eV": 0.39}], "formation_energy_with_fermi_level_at_valence_band_top_eV": {"+2": 1.06, "+1": 1.09, "0": 1.32}, "formation_energy_with_fermi_level_in_mid_gap_eV": 1.32, "growth_for_these_energies": {"favours_the_defect": "most", "chemical_potentials_from_elements_at_0_K_eV": {"Te": 0.0, "Hg": -0.32}, "in_equilibrium_with": ["the phases into which the crystal would decompose, in its place", "elemental Te", "solid HgTe from the Materials Project"]}, "opposite_growth": {"chemical_potentials_from_elements_at_0_K_eV": {"Te": -0.32, "Hg": 0.0}, "in_equilibrium_with": ["the phases into which the crystal would decompose, in its place", "elemental Hg", "solid HgTe from the Materials Project"], "adds_to_formation_energy_eV": 0.64}, "unpaired_electrons": {"+2": 0, "+1": 1, "0": 0}, "capture_of_a_carrier": {"charge_before": 1, "captures": "electron", "zero_phonon_line_eV": 0.39, "relaxation_energy_eV": 0.36, "mean_phonon_energy_meV": 12, "huang_rhys_factor": null, "classical_barrier_to_nonradiative_capture_eV": 0.0, "emission_peak_if_radiative_eV": null, "emission_width_at_300_K_eV": null}}, "structure": {"cell": {"a": 4.606, "c": 7.556}, "sites": [["Hg", "1a", 0, 0, 0], ["Cd", "1b", "1/3", "2/3", 0.4985], ["Te", "1a", 0, 0, 0.3747], ["Te", "1b", "1/3", "2/3", 0.8731]], "relaxed_in": "r²SCAN+rVV10", "starting_structure": "a calculated one from the Open Quantum Materials Database"}, "ground_state": {"method": "r²SCAN+rVV10", "program": "our DFT code", "energy_above_hull_meV_per_atom": 9, "magnetic_order": "none"}, "notes_on_the_results": {"notes": ["Charges from +4 to 0 were calculated, in a supercell of 48 atoms whose images lie 11.9 Å apart. There, at one mean-value k-point, away from Γ, VASP relaxed 19 defect structures with PBEsol, and then, with r²SCAN+rVV10, the best at each charge that the defect held. A relaxation stops, often at its first step in the second functional, once it is predicted to gain under 4 meV more in the first or 8 meV in the second, and that gain is counted. One that runs out of steps may have up to 50 meV left. The size correction (after Kumagai and Oba) uses a static permittivity of 14.0 to 14.4 by axis, from our DFT code's perturbation theory with r²SCAN. That functional gives this crystal a direct gap of only 0.24 eV, so the permittivity is a rough one, from a coarse k-mesh that avoids the points of high symmetry.", "Aligned by the mean electrostatic potential, HSE06's valence-band top lies 0.20 eV below r²SCAN+rVV10's, and its conduction-band bottom 0.21 eV above r²SCAN+rVV10's, whose gap is 0.20 eV with the supercell's settings. Spin–orbit coupling is left out, and may narrow that gap by up to a few tenths of an eV. Unless it is said below, a deep level stays put while those edges move, so its depth changes by that edge's shift.", "At a charge of +2, it has 4 Te at 2.91 to 3.05 Å, where Hg had 4 Te at 2.83 Å. At a charge of +1, with one unpaired electron and 78% of the atoms' spin on two Te, it has 4 Te at 2.91 to 3.40 Å, where Hg had 4 Te at 2.83 Å, and lies 0.7 Å off the site. At a charge of 0, it has 3 Te at 2.92 to 2.96 Å, where Hg had 4 Te at 2.83 Å (of which 1 Te is now 3.72 Å away), and lies 1.1 Å off the site.", "These energies put the crystal 9 meV per atom above its competing phases of other formulas, which is within the functional's error, so it is taken as level with them, which narrows the chemical potentials' range or fixes them.", "At a charge of +1 the defect can capture an electron from the conduction-band bottom, which frees 0.39 eV. The atoms then move, by 21.7 amu^½ Å in mass-weighted distance, and give 0.36 eV to phonons, so the emission peaks at 0.03 eV. Of that relaxation, 0.06 eV is the correction for the cell's size, mostly for the ions' polarisation beyond it. The motion and its forces are only those within the cell. By the forces that set off that motion, the phonons' mean energy is 12 meV, and so the Huang–Rhys factor is 30. That makes the band 0.15 eV wide at half its height in the cold, and 0.32 eV at 300 K. The two states' parabolas cross 0.00 eV up, which is the classical barrier to capture without light. Any error in HSE06's gap passes into these energies. Stiff modes rule the phonons' mean energy, and far softer ones the atoms' motion, so that Huang–Rhys factor can't be trusted. By these energies so much of what the capture frees goes to phonons that it would hardly give light, so its peak and width are only for information. In our tests in GaN, this method's emission peaks were 0.15 to 0.9 eV too low.", "No run was made at a negative charge, since the search stops where PBEsol shows no level of the defect's own for more electrons, so such a state isn't ruled out. That near the valence-band top, and at so high a charge, (+2/+1) may not lie in the gap at all, given the error of the correction for the cell's size.", "The level (+2/+1) lies inside r²SCAN's own valence band, and would leave the gap if it moved with that edge to HSE06's. The charge +1 is stable by only 0.10 eV, which is within this method's error, so it may not be stable at all. Only the nearest neighbours are listed, so longer bonds may be left out.", "Another form of this crystal is 5 meV per atom lower, so this one may be unstable to a distortion that this supercell can't hold.", "The remaining notes are on the crystal's structure and ground state.", "In r²SCAN+rVV10, a gap as narrow as this crystal's is often half the real one, or less."]}, "run_times": {"this_property": ["Our DFT code, r²SCAN single point, 2 runs (4 atoms): 4 s (75 k-points) and 8 s (320 k-points) on 4 vCPUs (AMD EPYC).", "Our DFT code, r²SCAN single point with band energies, 4 runs (4 atoms, 196 k-points): from 7 s (bands at 7 k-points) to 11 s (bands at 117 k-points) on 4 vCPUs (AMD EPYC), summing to 35 s.", "Our DFT code, HSE06 single point (4 atoms, 144 k-points): 26 s on 16 vCPUs (AMD EPYC).", "Our DFT code, HSE06 single point with band energies (4 atoms, 144 k-points, bands at 4 k-points): 45 s on 16 vCPUs (AMD EPYC).", "Our DFT code, r²SCAN DFPT permittivity and Born charges with their ground state (4 atoms, 75 k-points): 2.5 min on 4 vCPUs (AMD EPYC).", "Our DFT code, r²SCAN DFPT Γ-point phonons with their ground state (4 atoms, 75 k-points): 6.7 min on 4 vCPUs (AMD EPYC).", "pydefect, finite-size charge corrections, 25 runs: 1 to 4 s each on 4 vCPUs, summing to 60 s.", "Its runs, timed or not, include those on the perfect crystal, and any on an element, but not those behind its hull of competing phases."]}}